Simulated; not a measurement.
{"step": "Sc(C2H4)Cl2* → ScCl2* + C2H4*", "face": "Al₃Sc(111)", "about": "Part of a network of reactions for the thermal atomic layer deposition of Al3Sc on itself. The slab was cut from the crystal at rev-vdW-DF2's lattice (a = 4.094 Å), and is 7.3 Å thick, with its lowest 50% of atoms held and Al and Sc outermost. In rev-vdW-DF2 it had the lowest surface energy of 9 endings of 5 low-index faces that aren't polar, each in its smallest cell, at chemical potentials midway between those of the film's equilibria with its two neighbouring solids. In rev-vdW-DF2's tests of this slab with Cl, CO and an adatom, a finer k-mesh than the energies' moved an energy of adsorption by up to 0.03 eV (2.3%), a wider cell (where the site was the same) by 0.04 eV (2.8%), and more held layers by 0.11 eV (7.6%), where the percentages are of those energies' mean size.", "method": "Plane-wave PAW DFT in our DFT code. rev-vdW-DF2 made the structures and vibrations, from starts that learned potentials proposed, and r²SCAN+rVV10, optB88-vdW and RPBE are single points on those structures. optB88-vdW is close kin to rev-vdW-DF2, so their agreement shows little, and RPBE has no dispersion, so it binds large fragments too weakly. A star marks what is adsorbed. Each fragment is alone in its cell on a clean face, where a film that grows is crowded and rough. Energies are electronic, with no zero-point energy unless they say so. The slab is Al48Sc16, with its lowest 32 atoms held, in a cell of 1.16 nm² by 25 Å, with a dipole correction. Its k-mesh is 2×2 shifted for structures and 3×3 shifted for energies, which are extrapolated from a Gaussian smearing of 0.2 eV. Each energy had a search for lower electronic states. rev-vdW-DF2's also tested for a magnet, and the other methods have spin only where it found one. Wavenumbers are with the slab held still, so by the reduced mass the stretch of a bond to one of its atoms is too low, by up to about half where that atom is much the lighter. Reactants and products are each at their lowest found, and apart, from runs that aren't among those timed here. Atoms count as bonded within 1.22 times the sum of their covalent radii plus 0.1 Å, and hollows of different stacking aren't told apart.", "search": "The learned potential PET-MAD began 32 scans, and refined the lowest, which it also tried at 24 other places. Another learned potential climbed from 32 copies of the lowest tops. DFT tried 4 of the lowest paths, and a lower one may exist. Moves between sites and conformers are taken to be faster than the step. One calculator jumped between all these structures, which is the likely cause of any warning on its trajectory's energy.", "known_errors": ["Against 15 barriers of small molecules on Ru, Rh, Ir and NiAl, derived from measurements (three are those of functionals that match molecular beams, one of them RPBE), the mean absolute error was 0.41 eV (46% of the mean size) in rev-vdW-DF2, 0.50 (55%) in r²SCAN+rVV10, 0.35 (39%) in optB88-vdW and 0.16 (18%) in RPBE. On average rev-vdW-DF2 put the 7 from the gas 0.56 eV (77%) too low, the 5 splittings on the surface 0.29 eV (31%) too low and the 3 recombinations 0.28 eV (22%) too high. In rev-vdW-DF2, 29 differences between them of over 0.2 eV (0.87 on average) were 58% off, and 86% had the right sign. So rev-vdW-DF2 missed our pass mark (0.2 eV and 25%, with differences under 50% off and 85% right in sign). RPBE met it. Trends between faces are barely tested. No measured case had a halogen, a precursor or a large ligand, or was on Mo or a silicide.", "In all 26 whole reactions that were checked against tabulated enthalpies (of metal halides, carbonyls and RuO₄), all four methods put the way from the gaseous precursor to the film too far uphill, by a mean 1.6 to 1.9 eV a molecule (47% to 57% of the mean size). Their spread doesn't show this error, and how it's shared among the steps is unknown.", "A random 162 steps were searched again on PET-MAD alone, about three times as hard and from another seed. In rev-vdW-DF2 its top was over 0.1 eV lower (about 14% of a typical barrier) in 24, and that much higher in 11. Only 10 of the lower ones were converged saddles that lead to the products, and those were at most 0.5 eV lower.", "As a test of the program alone, VASP made r²SCAN+rVV10 single points on the same structures for 1099 steps of smaller fragments without spin. Its barriers differed from our DFT code's by a mean 0.004 eV (0.6% of their mean size), and by at most 0.03."], "outcome": "The top is a saddle that was converged on DFT's forces, with a negative curvature along its mode. DFT relaxations from its two sides gave the structures before and after it. Those could stop at 0.05 eV/Å, so either may be a shelf and no true minimum.", "top_above_the_reactants_eV": {"rev-vdW-DF2": 0.4, "r²SCAN+rVV10": 0.46, "optB88-vdW": 0.38, "RPBE": 0.22, "range": "0.24 eV, 66% of their mean size (0.08 eV without RPBE)"}, "reaction_energy_eV": {"rev-vdW-DF2": -0.1, "r²SCAN+rVV10": -0.18, "optB88-vdW": -0.06, "RPBE": -0.09, "range": "0.12 eV, 112% of their mean size (0.12 eV without RPBE)", "signs": "agree"}, "rates": {"about": "By transition-state theory, at kT/h over the highest in free energy of the top and the two sides, with no tunnelling, diffusion or count of equivalent paths. Where two fragments meet, a constant is per site, and is to be multiplied by both coverages. The adsorbate's atoms vibrate harmonically on a rigid slab, with imaginary modes and those under 50 cm⁻¹ raised to that, which understates the entropy of what is loosely bound.", "°C": [200, 300, 400], "forward": {"rev-vdW-DF2_zero_point_change_to_the_top_eV": 0.01, "rev-vdW-DF2_prefactor_over_the_top_at_300_°C_per_s": "1.0e+14", "log10_rate_constant_per_s": {"rev-vdW-DF2": [9.5, 10.4, 11.0], "r²SCAN+rVV10": [8.9, 9.9, 10.6], "optB88-vdW": [9.7, 10.5, 11.1], "RPBE": [11.4, 12.0, 12.3], "range": [2.5, 2.1, 1.7], "range_without_RPBE": [0.8, 0.6, 0.5]}}, "backward": {"rev-vdW-DF2_zero_point_change_to_the_top_eV": -0.01, "rev-vdW-DF2_prefactor_over_the_top_at_300_°C_per_s": "1.2e+14", "log10_rate_constant_per_s": {"rev-vdW-DF2": [8.7, 9.7, 10.4], "r²SCAN+rVV10": [7.3, 8.6, 9.4], "optB88-vdW": [9.3, 10.2, 10.9], "RPBE": [10.8, 11.4, 11.9], "range": [3.5, 2.8, 2.5], "range_without_RPBE": [2.0, 1.6, 1.5]}}}, "in_rev-vdW-DF2": {"apart": {"Sc(C2H4)Cl2*": "Sc to 3 Al and 1 Sc; C to 1 Al and 1 Sc; C to 1 Sc; H to 1 Sc; Cl to 1 Sc (×2)", "ScCl2*": "Sc to 3 Al and 2 Sc; Cl to 1 Sc (×2)", "C2H4*": "C to 1 Al and 1 Sc (×2); H to 1 Sc"}, "along_the_path": {"before": {"eV_against_the_top_on_the_structures_mesh": -0.38, "parting_Sc1–C5_Å": 2.76, "bonded": "Sc to 3 Al; Cl to 1 Sc (×2)"}, "top": {"eV_against_the_top_on_the_structures_mesh": 0.0, "parting_Sc1–C5_Å": 3.1, "bonded": "Sc to 3 Al and 2 Sc; Cl to 1 Sc (×2)"}, "after": {"eV_against_the_top_on_the_structures_mesh": -0.05, "parting_Sc1–C5_Å": 4.03, "bonded": "Sc to 3 Al and 2 Sc; C to 1 Sc (×2); Cl to 1 Sc (×2)"}}, "at_the_top": {"bonds_to_the_slab_Å": {"Sc1–Al(s)": [2.74, 2.86, 2.87], "Sc1–Sc(s)": [3.68, 3.68], "Cl8–Sc(s)": [2.68], "Cl9–Sc(s)": [2.67]}, "own_bonds_Å": {"C2–H3": 1.09, "C2–H4": 1.09, "C2–C5": 1.36, "C5–H6": 1.09, "C5–H7": 1.1, "Sc1–Cl8": 2.45, "Sc1–Cl9": 2.45}, "bader_charge_e": -0.23, "bader_charges_e": {"Sc1": 1.46, "C2": -0.14, "H3": 0.02, "H4": 0.05, "C5": -0.16, "H6": 0.06, "H7": -0.04, "Cl8": -0.74, "Cl9": -0.74}, "work_function_eV": {"clean": 4.43, "with_it": 4.18}, "d_band_centre_of_the_bonded_atoms_when_clean_eV": 1.95, "largest_move_of_a_slab_atom_Å": 0.31, "wavenumbers_cm-1": "62i 58 62 71 81 82 101 112 134 138 208 240 281 306 313 768 814 829 901 1168 1278 1427 1545 2959 3022 3079 3109", "structure_Å": "Sc1 0.00 0.00 1.98; C2 0.75 -3.16 2.74; H3 1.49 -2.39 2.96; H4 1.15 -4.17 2.62; C5 -0.59 -2.94 2.75; H6 -1.32 -3.75 2.64; H7 -1.05 -1.99 3.04; Cl8 2.12 1.02 2.65; Cl9 -2.13 1.01 2.65; Sc(s) 2.83 1.42 0.10; Sc(s) -2.82 1.42 0.10; Al(s) -0.01 1.50 -0.31; Al(s) 1.47 -1.09 -0.23; Al(s) -1.46 -1.09 -0.22"}}, "run_times": ["a search for a fragment's poses with the learned potential PET-MAD (73 atoms): 718 s on 16 vCPUs (Intel Xeon).", "a search for a step's saddles with the learned potential PET-MAD (73 atoms): 812 s on 16 vCPUs (AMD EPYC).", "rev-vdW-DF2 search for a saddle and its ends in our DFT code, with the learned potential PET-MAD choosing the steps, 2 runs (73 atoms): 733 to 1,038 s each on 16 vCPUs (Intel Xeon).", "rev-vdW-DF2 relaxation of a slab in our DFT code (64 atoms): 17 s on 16 vCPUs (AMD EPYC).", "rev-vdW-DF2 single point on a slab in our DFT code, with a search for lower electronic states, 3 runs (64 to 73 atoms): 14 to 226 s each on 16 vCPUs (AMD EPYC, Intel Xeon).", "r²SCAN+rVV10 single point on a slab in our DFT code, with a search for lower electronic states, 2 runs (64 to 73 atoms): 59 to 77 s each on 16 vCPUs (AMD EPYC).", "optB88-vdW single point on a slab in our DFT code, with a search for lower electronic states, 2 runs (64 to 73 atoms): 23 to 25 s each on 16 vCPUs (AMD EPYC).", "RPBE single point on a slab in our DFT code, with a search for lower electronic states, 2 runs (64 to 73 atoms): 12 to 34 s each on 16 vCPUs (AMD EPYC, Intel Xeon).", "searches for saddles and their ends with a learned potential, and not DFT (73 atoms): 24 s on one shared H100.", "rev-vdW-DF2 force constants of an adsorbate by finite differences in our DFT code, 2 runs (73 atoms): 262 to 342 s each on 16 vCPUs (AMD EPYC)."]}